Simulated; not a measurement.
{"formula": "Pb5Zr4TiO15", "space_group": "Cm", "property": "elastic stiffness", "method": {"name": "r²SCAN, from the stresses under strains of about 1% with the atoms relaxed, at 0 K", "program": "dft", "known_error": "In our tests of r²SCAN on semiconductors and insulators without moments, the bulk modulus was typically 6% from the measured one (167 crystals), and the shear modulus 4%, mostly too high (57)."}, "notes": ["The constants are the independent ones, in Voigt's notation, with x along a and y in the plane of a and b.", "The first three moduli are a polycrystal's, as Hill's means of Reuss's and Voigt's bounds, and they give the sound speeds and the Debye temperature. The hydrostatic bulk modulus is a single crystal's, in the limit of zero pressure. The minimum conductivity is Cahill's estimate of what vibrations alone would carry in the same solid fully disordered, at high temperature, and isn't the crystal's.", "An elastically stable crystal can still have unstable vibrations.", "The values leave out spin–orbit coupling.", "The remaining notes are on the crystal's structure and ground state.", "In a wide-gap oxide of Ti, V, Nb, Ta, Mo or W, the gap in r²SCAN is typically 0 to 15% below the measured edge of absorption, by our tests.", "With spin–orbit coupling a gap in r²SCAN is usually too narrow, so it needn't be nearer the real one than the gap without."], "structure": {"cell": {"a": 5.959, "b": 5.865, "c": 20.567, "beta": 90.74}, "sites": [["Pb", "2a", 0, 0, 0], ["Pb", "2a", 0.0004, 0, 0.204], ["Pb", "2a", -0.0019, 0, 0.7963], ["Pb", "2a", -0.0017, 0, 0.408], ["Pb", "2a", 0.9945, 0, 0.5936], ["Zr", "2a", 0.4425, 0, 0.704], ["Zr", "2a", 0.4457, 0, 0.315], ["Zr", "2a", 0.4443, 0, 0.9077], ["Zr", "2a", 0.4455, 0, 0.1115], ["Ti", "2a", 0.468, 0, 0.5099], ["O", "2a", 0.3956, 0, 0.6049], ["O", "2a", 0.4003, 0, 0.0126], ["O", "2a", 0.4, 0, 0.421], ["O", "2a", 0.3993, 0, 0.8088], ["O", "2a", 0.402, 0, 0.2165], ["O", "4b", 0.1554, 0.2525, 0.5147], ["O", "4b", 0.1613, 0.2368, 0.7122], ["O", "4b", 0.1637, 0.2364, 0.1196], ["O", "4b", 0.1655, 0.2375, 0.3231], ["O", "4b", 0.1624, 0.2363, 0.9157]], "relaxed_in": "r²SCAN", "starting_structure": "a calculated one from the Materials Project"}, "values": {"bulk_modulus_GPa": 125, "shear_modulus_GPa": 53.2, "young_modulus_GPa": 140, "poisson_ratio": 0.31, "elastically_stable": true, "elastic_constants_GPa": {"C11": 170, "C12": 71.1, "C13": 100, "C22": 232, "C23": 98.8, "C33": 202, "C44": 66.2, "C55": 67.2, "C66": 35.7, "C15": 4.6, "C25": 10.0, "C35": 19.2, "C46": 10.8}, "density_g_per_cm3": 7.8, "hydrostatic_bulk_modulus_GPa": 123, "bulk_modulus_bounds_GPa": [123, 127], "shear_modulus_bounds_GPa": [50.2, 56.1], "universal_anisotropy_index": 0.62, "bulk_over_shear_modulus": 2.35, "young_moduli_along_x_y_z_GPa": [117, 180, 124], "linear_compressibilities_along_x_y_z_per_TPa": [3.72, 2.33, 2.08], "longitudinal_sound_speed_km_per_s": 5.01, "transverse_sound_speed_km_per_s": 2.61, "mean_sound_speed_km_per_s": 2.92, "debye_temperature_K": 358, "minimum_lattice_thermal_conductivity_W_per_m_K": 0.96}, "ground_state": {"method": "r²SCAN", "program": "dft", "energy_above_hull_meV_per_atom": 34, "magnetic_order": "none"}, "run_times": {"this_property": ["r²SCAN relaxation in a fixed cell for the elastic constants, 2 runs (25 atoms, 50 k-points): 3.0 min (9 steps) and 3.6 min (10 steps) on 4 vCPUs (Intel Xeon 6975P-C).", "r²SCAN relaxation in a fixed cell for the elastic constants, 6 runs (25 atoms, 50 k-points): from 5 s (9 steps) to 7 s (10 steps) on one H100 GPU, summing to 36 s.", "r²SCAN relaxation in a fixed cell for the elastic constants (25 atoms, 50 k-points, 5 steps): 45 s on 16 vCPUs (AMD EPYC).", "Together these used 39 vCPU-minutes and 36 s of an H100."]}}